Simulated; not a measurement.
{"formula": "MgV4S8", "space_group": "P-1", "property": "Bader charges", "method": {"name": "r²SCAN, with Bader's analysis of the density", "program": "our DFT code", "known_error": "In our tests on over 100 crystals, our DFT code's and VASP's mean charges of an element differed by 0.01 e in the median, and by about 0.3 e at most, in perchlorates, where our DFT code's match a calculation with all the electrons."}, "notes": ["Sites are numbered by element in the order of the structure's list, and are given only where an element's atoms differ by 0.05 e or more.", "A Bader charge is not an oxidation state: in a salt it's usually smaller, and in an alloy it also counts how the atoms share the space.", "Our own script averages the atoms' charges, and gives any maximum of the density on a bond between two like atoms of a non-metal or metalloid to those atoms.", "The remaining notes are on the crystal's structure and ground state.", "r²SCAN can choose the wrong magnetic order, or give one to a crystal that really has none."], "caution": "The crystal's structure or ground state is in some doubt; see the notes after the results.", "values": {"mean_charges_e": {"Mg": 1.7, "V": 1.55, "S": -0.99}, "charges_of_unlike_sites_e": {"S1": -1.02, "S2": -0.87, "S3": -1.03, "S4": -1.03}, "mean_basin_volumes_Å3": {"Mg": 5.8, "V": 9.0, "S": 24.6}}, "structure": {"cell": {"a": 6.712, "b": 6.751, "c": 6.907, "alpha": 102.5, "beta": 105.32, "gamma": 119.77}, "sites": [["Mg", "1a", 0, 0, 0], ["V", "2i", 0.2194, 0.7261, 0.5014], ["V", "2i", 0.2565, 0.2943, 0.5147], ["S", "2i", 0.192, 0.0254, 0.7208], ["S", "2i", 0.2111, 0.5485, 0.7561], ["S", "2i", 0.2924, 0.4737, 0.2612], ["S", "2i", 0.3142, 0.998, 0.3037]], "relaxed_in": "r²SCAN", "starting_structure": "a calculated one from the Alexandria database"}, "ground_state": {"method": "r²SCAN", "program": "our DFT code", "energy_above_hull_meV_per_atom": 7, "magnetic_order": "ferromagnetic"}, "notes_on_the_results": {"notes": ["The remaining notes are on the crystal's structure and ground state.", "The crystal's relaxation began in space group C2/m with 13 atoms in the primitive cell, and didn't keep that symmetry.", "Calculated moments can open a gap as narrow as this crystal's in one that is really a metal, as r²SCAN's do in TaSe₂, though a real gap may also be wider."]}, "run_times": {"this_property": ["Our DFT code, r²SCAN single point with Bader charges (26 atoms, 180 k-points, spin-polarised): 2.6 min on 16 vCPUs (AMD EPYC)."]}}